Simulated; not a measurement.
{"formula": "CuGa2", "space_group": "I4/mcm", "property": "orbital make-up of the electronic states", "method": {"name": "r²SCAN, with Löwdin's projections of the states", "program": "our DFT code", "known_error": "In our tests on 61 crystals, our DFT code and VASP agreed within 0.05 eV on a centre and 1 point on a share nine times in ten, but another choice of orbitals often changes a share by 10 to 60% of itself, and typically moves a centre by 0.1 eV, or by 0.3 for an early metal's d and 0.7 for a metal's p."}, "notes": ["Our DFT code projects the states on free atoms' orbitals, made orthogonal by Löwdin's method, and our own script averages over energy, so counts and shares are approximate.", "A shell's centre is the mean energy of the middle 80% of its filled states, over all its element's atoms, and its marks are the means around their 10% and 90% points. Its count includes its share of the bonds, so a formally empty shell has one too.", "Energies are from the Fermi level, and states are counted down to −12 eV, or −17 for Ga 4s and Ga 4p. A shell may have gaps between its marks, so its centre is a mean and needn't be a level. Weight in a distant band can pull a mark far out, and the centre too.", "Densities of states are of both spins, and are converged to about 5%, except beside narrow peaks and in dips. Those at the Fermi level are averaged over about 0.1 eV, so beside a steep edge they take in its tail.", "The rest of the states lies in shells that aren't named, such as most elements' outer s, or in no orbital, as between the atoms. Most metals' empty p shells aren't projected on, so their neighbours' counts and shares take in part of that weight."], "caution": "The crystal's structure or ground state is in some doubt; see the notes after the results.", "structure": {"cell": {"a": 6.041, "c": 4.906}, "sites": [["Cu", "4a", 0, 0, 0.25], ["Ga", "8h", 0.1558, 0.6558, 0]], "relaxed_in": "r²SCAN", "starting_structure": "a guess, made by putting other elements into another crystal's structure, and relaxing or resizing it with learned potentials"}, "values": {"filled_shells": {"Cu 3d": {"electrons_per_atom": 9.7, "centre_eV": -3.86, "lower_mark_eV": -5.0, "upper_mark_eV": -2.8}, "Ga 4s": {"electrons_per_atom": 1.2, "centre_eV": -5.79, "lower_mark_eV": -10.1, "upper_mark_eV": -1.3}, "Ga 4p": {"electrons_per_atom": 2.1, "centre_eV": -4.19, "lower_mark_eV": -9.1, "upper_mark_eV": -0.6}}, "states_at_the_fermi_level_per_eV_per_atom": 0.34, "mean_states_per_eV_per_atom_in_ranges_from_the_fermi_level": {"−1.5 to 0 eV": 0.34, "−0.3 to 0 eV": 0.34, "0 to 0.3 eV": 0.29, "0 to 1.5 eV": 0.28}, "shares_at_the_fermi_level_percent": {"Ga 4p": 63, "Ga 4s": 18, "Cu 3d": 11, "the rest": 8}, "states_at_the_fermi_level_per_eV_per_atom_of_its_element": {"Cu 3d": 0.11, "Ga 4s": 0.091, "Ga 4p": 0.32}}, "ground_state": {"method": "r²SCAN", "program": "our DFT code", "energy_above_hull_meV_per_atom": 67, "magnetic_order": "none"}, "notes_on_the_results": {"notes": ["Within 1.5 eV of the Fermi level the density of states, per eV and atom and averaged over about 0.1 eV, is highest (0.38) at −0.65 eV. Within 1.5 eV of the Fermi level it is lowest (0.23) at +0.50 eV.", "The remaining notes are on the crystal's structure and ground state.", "The crystal lies 67 meV per atom above another structure of this formula, one built by analogy with a form of CuAl₂, in space group Fm-3m.", "Another structure of this formula, a measured one (COD 1524302) in space group P4/mmm, lies 46 meV per atom below the crystal."]}, "run_times": {"this_property": ["Our DFT code, r²SCAN single point with density of states (6 atoms, 9×9×9 k-mesh, 17×17×17 k-mesh for the density of states): 7 s on 16 vCPUs (AMD EPYC)."]}}